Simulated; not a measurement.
{"formula": "Sr2RuO4", "space_group": "I4/mmm", "property": "sound speeds, the Debye temperature, and rough estimates of the thermal conductivity", "method": {"name": "Christoffel's equation for sound, starting from the crystal as relaxed in revTPSS", "program": "VASP 6.6.1", "in_general": "The elastic constants, from strained cells in the ground state's own method, give the speeds and the Debye temperature. Cahill's model gives the conductivity of a glass, and Slack's formula a rough one for the crystal, with no scattering calculated and the anharmonicity guessed from Poisson's ratio. In our test on 51 measured crystals, with r²SCAN's elastic constants, Slack's was typically off by a factor of 2.6, either way. The ground state's own program gives the stresses. Our own scripts fit the elastic constants to them, and apply the published formulas.", "caveats": ["The ground state's runs didn't search the filling of the open d or f shell, so a state of lower energy, perhaps with a gap, may have been missed."]}, "values": {"longitudinal_sound_speed_of_a_polycrystal_in_km/s": null, "shear_sound_speed_of_a_polycrystal_in_km/s": null, "Debye_mean_of_the_sound_speeds_in_km/s": null, "highest_sound_speed_in_any_direction_in_km/s": null, "lowest_sound_speed_in_any_direction_in_km/s": null, "acoustic_impedance_of_a_polycrystal_in_MRayl": null, "Debye_temperature_from_the_elastic_constants_in_K": null, "least_lattice_thermal_conductivity_at_300_K_by_Cahill's_model_in_W/(m_K)": null, "lattice_thermal_conductivity_at_300_K_by_Slack's_formula_in_W/(m_K)": null}, "structure": {"cell": {"a": 3.869, "c": 12.759}, "sites": [["Sr", "4e", 0, 0, 0.3535], ["Ru", "2a", 0, 0, 0], ["O", "4c", 0, 0.5, 0], ["O", "4e", 0, 0, 0.1625]], "relaxed_in": "revTPSS", "starting_structure": "a measured one from the Crystallography Open Database"}, "notes_on_the_results": {"notes": ["Sound, from the elastic constants by VASP's revTPSS: not settled, since a strained cell's calculation failed."]}, "run_times": {"this_calculation": ["The learned potential PET-OMat, finite-difference Hessian to precondition DFT's relaxation, 7 runs (28 atoms): 13 to 14 s each on 4 vCPUs (AMD EPYC), summing to 95 s.", "VASP, revTPSS relaxation in a fixed cell for the elastic constants, 6 runs (28 atoms, 252 k-points, spin-polarised): from 2.0 h to 3.5 h (both of those: 4 steps) on 32 vCPUs (AMD EPYC), summing to 16 h.", "VASP, revTPSS relaxation in a fixed cell for the elastic constants, unfinished (28 atoms, 252 k-points, spin-polarised): 5.0 h on 32 vCPUs (AMD EPYC).", "Together these used 665 vCPU-hours."]}}